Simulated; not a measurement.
{"pair": "Na–Ir", "atomic_numbers": [11, 77], "series": ["Short-range repulsion between Na and another atom", "Short-range repulsion between Ir and another atom"], "about": "The energy of two neutral atoms as they're pushed together, over that of the separate atoms in the same method. It sets how an ion scatters and slows in plasma etching, sputtering and implantation. Each value is that of the lowest electronic state found with the nuclei at rest. A real collision can be too fast to stay in that state, and can eject electrons, and in a solid the neighbours change the last few eV.", "method": "All-electron calculations in PySCF, spin-unrestricted, with scalar relativity (spin-free X2C), Gaussian nuclei, density fitting and no spin–orbit coupling. The basis is Dyall's uncontracted all-electron triple-zeta one, to which we added even-tempered diffuse functions, and d and f functions in its gaps. It has no counterpoise correction. Of the functionals, r²SCAN is the main one, and only ωB97M-V has a term for dispersion.", "search": "At each distance r²SCAN searched the spins and the numbers of filled σ, π, δ and φ orbitals, in the like double-zeta basis, with real orbitals and the symmetry C2v. It moved one electron at a time, tried the neighbouring distances' configurations and orbitals, and tried opposite spins on the two atoms. The other methods ranked up to twelve of its configurations within 2 eV of its lowest, in that basis. Its own lowest few and each of theirs were then run in the triple-zeta basis, where each method gives its lowest. They all start from r²SCAN's orbitals, so they can miss a state that it puts higher or lacks, as where Hartree–Fock would part the two spins further, or slide into another of the same symmetry. No solution's stability was tested, so one may be a saddle point, and too high. For each free atom, up to eight within 2 eV were run in every method. A d-block atom was also run from every high-spin filling of its s and d orbitals, and of their hybrids. Under about 100 eV, Hartree–Fock then made a like search of its own for the pair, and gives the lower of its two results. MP2 and CCSD(T) weren't run on that search's states.", "correlated_methods": "CCSD(T) is unrestricted MP2 in the triple-zeta basis, plus the difference between CCSD(T) and MP2 in the double-zeta one, without its highest empty orbitals. For the pair it's the lowest over the configurations that are lowest in r²SCAN, ωB97M-V or MP2. A run with an amplitude over 0.6 has broken down, and isn't counted, for the pair or for an atom. CCSD(T) also needs the same Hartree–Fock determinant in both bases. So under 100 eV it isn't given where a jump in the difference between their MP2 correlation energies suggests otherwise, as at about 0.2% of points. MP2 and CCSD(T) correlate the outer 16 of the 88 electrons, and are given only at distances where a gap still lies between those and the rest. In MP2 tests of four heavy pairs that freeze shallow shells, that raised the repulsion by up to 4% at 20 to 110 eV, and by up to 16% at a few eV.", "formulas": "ZBL, Kr–C and Molière aren't calculations of this pair. They're the general screened Coulomb formulas that simulators of sputtering and implantation use, with the last two on Firsov's screening length, as in SDTrimSP's manual (Mutzke et al., report IPP 2019-02).", "numerical_checks": "A sample of 89 pairs was searched again, about twice as widely. Atoms with open d shells are the hardest to search, and there is one such atom in 39 of those pairs, and two in 14. Of the sample's 1845 distances, the second search was over 0.05 eV lower at 5 (at worst by 0.08 eV, for Mg–La at 2.2 Å, or 4% of its energy of 2.11 eV), and the first at 4 (at worst by 0.12 eV, for Br–Zr at 2 Å, or 7.1% of its energy of -1.67 eV). At 24 test geometries of 12 pairs, a much finer grid, exact integrals on the same density, and dropping fewer nearly dependent functions each moved r²SCAN's repulsion by at most 0.004 eV, and at most 0.7%.", "lab_check": "This sort of pair hasn't been checked against measurements, which we have only for pairs of noble gases. Pairs of noble gases missed our check against 26 curves of 14 pairs, which were fitted to the scattering of fast beams between 1954 and 1974, and mostly come from one review (Leonas, Sov. Phys. Usp. 15, 266 (1973)). At the middles of those curves, from 0.4 to 78 eV, r²SCAN's closest approach is off by a mean 5.4% (the mark was 5%, the signed mean is +3.7% and the worst 13%), CCSD(T)'s by 5.4% and the ZBL formula's by 9.7%. In its changes between pairs, of a mean 0.61 Å, r²SCAN is off by 21% (the mark was a third), with the right sign in 219 of the 222 over 0.1 Å.", "doubts": ["All the methods lack spin–orbit coupling, which is strong in Ir. In rough tests of six pairs with W, Pt, Pb or Bi (smeared r²SCAN without spin, in the double-zeta basis), it raised the repulsion by 8 to 48% at 2 to 5 eV, and moved it by up to 5% near 35 eV, and by at most 0.6% over 200 eV. So the last few eV are probably too low, and the free atom's spin needn't be the real one's."], "free_atoms_in_r²SCAN": {"Na": {"spin": 1, "highest_filled_level_eV": -3.11}, "Ir": {"spin": 3, "highest_filled_level_eV": -5.71}}, "energies_eV": [{"distance_Å": 0.25, "r²SCAN": 8065.3, "LDA": 8052.4, "PBE0": 8063.4, "ωB97M-V": 8065.9, "Hartree–Fock": 8070.2, "ZBL": 8757.9, "Kr–C": 8197.5, "Molière": 8266.5}, {"distance_Å": 0.3, "r²SCAN": 5141.4, "LDA": 5131.4, "PBE0": 5139.5, "ωB97M-V": 5141.3, "Hartree–Fock": 5142.9, "ZBL": 5670.7, "Kr–C": 5308.3, "Molière": 5562.5}, {"distance_Å": 0.35, "r²SCAN": 3440.1, "LDA": 3431.4, "PBE0": 3438.7, "ωB97M-V": 3440.1, "Hartree–Fock": 3442.1, "ZBL": 3833.2, "Kr–C": 3581.2, "Molière": 3915.6}, {"distance_Å": 0.4, "r²SCAN": 2397.0, "LDA": 2388.9, "PBE0": 2395.8, "ωB97M-V": 2397.1, "Hartree–Fock": 2399.8, "ZBL": 2679.6, "Kr–C": 2493.2, "Molière": 2844.3}, {"distance_Å": 0.45, "r²SCAN": 1715.8, "LDA": 1708.5, "PBE0": 1714.8, "ωB97M-V": 1715.9, "Hartree–Fock": 1719.1, "MP2": 1717.7, "CCSD(T)": 1717.9, "ZBL": 1924.5, "Kr–C": 1780.2, "Molière": 2113.2}, {"distance_Å": 0.5, "r²SCAN": 1246.1, "LDA": 1239.6, "PBE0": 1245.2, "ωB97M-V": 1246.1, "Hartree–Fock": 1249.0, "MP2": 1247.7, "CCSD(T)": 1247.8, "ZBL": 1413.1, "Kr–C": 1298.1, "Molière": 1596.3}, {"distance_Å": 0.6, "r²SCAN": 682.9, "LDA": 677.8, "PBE0": 682.2, "ωB97M-V": 682.7, "Hartree–Fock": 684.8, "MP2": 683.7, "CCSD(T)": 683.7, "ZBL": 802.4, "Kr–C": 726.1, "Molière": 943.4}, {"distance_Å": 0.7, "r²SCAN": 398.2, "LDA": 394.5, "PBE0": 398.0, "ωB97M-V": 398.6, "Hartree–Fock": 400.2, "MP2": 399.9, "CCSD(T)": 400.1, "ZBL": 480.1, "Kr–C": 428.0, "Molière": 575.8}, {"distance_Å": 0.8, "r²SCAN": 244.1, "LDA": 240.7, "PBE0": 244.0, "ωB97M-V": 244.5, "Hartree–Fock": 246.3, "MP2": 245.9, "CCSD(T)": 246.2, "ZBL": 298.6, "Kr–C": 262.3, "Molière": 359.2}, {"distance_Å": 0.9, "r²SCAN": 154.0, "LDA": 150.3, "PBE0": 153.9, "ωB97M-V": 154.2, "Hartree–Fock": 157.6, "MP2": 155.7, "CCSD(T)": 156.2, "ZBL": 191.4, "Kr–C": 165.5, "Molière": 227.8}, {"distance_Å": 1.0, "r²SCAN": 96.9, "LDA": 93.63, "PBE0": 96.77, "ωB97M-V": 97.16, "Hartree–Fock": 101.1, "MP2": 97.88, "CCSD(T)": 98.5, "ZBL": 125.7, "Kr–C": 106.7, "Molière": 146.3}, {"distance_Å": 1.1, "r²SCAN": 60.59, "LDA": 57.8, "PBE0": 60.56, "ωB97M-V": 60.88, "Hartree–Fock": 64.45, "MP2": 61.17, "CCSD(T)": 61.75, "ZBL": 84.34, "Kr–C": 69.99, "Molière": 94.92}, {"distance_Å": 1.2, "r²SCAN": 37.85, "LDA": 35.44, "PBE0": 37.88, "ωB97M-V": 38.12, "Hartree–Fock": 41.37, "MP2": 38.09, "CCSD(T)": 38.62, "ZBL": 57.65, "Kr–C": 46.49, "Molière": 62.1}, {"distance_Å": 1.3, "r²SCAN": 23.77, "LDA": 21.68, "PBE0": 23.84, "ωB97M-V": 24.0, "Hartree–Fock": 27.02, "MP2": 23.81, "CCSD(T)": 24.26, "ZBL": 40.07, "Kr–C": 31.19, "Molière": 40.91}, {"distance_Å": 1.4, "r²SCAN": 15.14, "LDA": 13.3, "PBE0": 15.25, "ωB97M-V": 15.33, "Hartree–Fock": 18.2, "MP2": 15.07, "CCSD(T)": 15.44, "ZBL": 28.29, "Kr–C": 21.1, "Molière": 27.11}, {"distance_Å": 1.5, "r²SCAN": 9.89, "LDA": 8.244, "PBE0": 10.02, "ωB97M-V": 10.04, "Hartree–Fock": 12.65, "MP2": 9.768, "CCSD(T)": 10.06, "ZBL": 20.25, "Kr–C": 14.36, "Molière": 18.06}, {"distance_Å": 1.6, "r²SCAN": 6.239, "LDA": 5.147, "PBE0": 6.519, "ωB97M-V": 6.591, "Hartree–Fock": 8.534, "MP2": 6.555, "CCSD(T)": 6.603, "ZBL": 14.69, "Kr–C": 9.833, "Molière": 12.08}, {"distance_Å": 1.8, "r²SCAN": 1.8, "LDA": 0.975, "PBE0": 2.086, "ωB97M-V": 2.124, "Hartree–Fock": 3.938, "MP2": 2.06, "CCSD(T)": 2.078, "ZBL": 8.001, "Kr–C": 4.667, "Molière": 5.47}, {"distance_Å": 2.0, "r²SCAN": -0.342, "LDA": -1.01, "PBE0": -0.074, "ωB97M-V": -0.046, "Hartree–Fock": 1.708, "MP2": -0.122, "CCSD(T)": -0.107, "ZBL": 4.532, "Kr–C": 2.246, "Molière": 2.507}, {"distance_Å": 2.2, "r²SCAN": -1.434, "LDA": -2.033, "PBE0": -1.187, "ωB97M-V": -1.155, "Hartree–Fock": 0.557, "MP2": -1.216, "CCSD(T)": -1.219, "ZBL": 2.649, "Kr–C": 1.092, "Molière": 1.161}], "closest_approach": {"about": "The turning point of a head-on collision with that energy in the centre-of-mass frame, by interpolating each method's energies.", "values": [{"energy_eV": 1, "distance_Å": {"r²SCAN": 1.86, "LDA": 1.798, "PBE0": 1.884, "ωB97M-V": 1.886, "Hartree–Fock": 2.102, "MP2": 1.88, "CCSD(T)": 1.882, "ZBL": 2.587, "Kr–C": 2.225, "Molière": 2.239}, "formulas'_errors_in_%_of_r²SCAN's_distance": {"ZBL": 39.1, "Kr–C": 19.6, "Molière": 20.4}, "of_the_methods_but_Hartree–Fock": {"spread_in_%_of_r²SCAN's_distance": 4.7, "against_ZBL": "all stop the atoms closer together"}}, {"energy_eV": 3, "distance_Å": {"r²SCAN": 1.73, "LDA": 1.686, "PBE0": 1.745, "ωB97M-V": 1.748, "Hartree–Fock": 1.869, "MP2": 1.745, "CCSD(T)": 1.746, "ZBL": 2.153, "Kr–C": 1.92, "Molière": 1.954}, "formulas'_errors_in_%_of_r²SCAN's_distance": {"ZBL": 24.4, "Kr–C": 11.0, "Molière": 12.9}, "of_the_methods_but_Hartree–Fock": {"spread_in_%_of_r²SCAN's_distance": 3.6, "against_ZBL": "all stop the atoms closer together"}}, {"energy_eV": 10, "distance_Å": {"r²SCAN": 1.497, "LDA": 1.459, "PBE0": 1.5, "ωB97M-V": 1.501, "Hartree–Fock": 1.56, "MP2": 1.494, "CCSD(T)": 1.501, "ZBL": 1.725, "Kr–C": 1.596, "Molière": 1.647}, "formulas'_errors_in_%_of_r²SCAN's_distance": {"ZBL": 15.2, "Kr–C": 6.5, "Molière": 10.0}, "of_the_methods_but_Hartree–Fock": {"spread_in_%_of_r²SCAN's_distance": 2.8, "against_ZBL": "all stop the atoms closer together"}}, {"energy_eV": 30, "distance_Å": {"r²SCAN": 1.25, "LDA": 1.234, "PBE0": 1.25, "ωB97M-V": 1.251, "Hartree–Fock": 1.275, "MP2": 1.251, "CCSD(T)": 1.254, "ZBL": 1.383, "Kr–C": 1.31, "Molière": 1.375}, "formulas'_errors_in_%_of_r²SCAN's_distance": {"ZBL": 10.7, "Kr–C": 4.8, "Molière": 10.0}, "of_the_methods_but_Hartree–Fock": {"spread_in_%_of_r²SCAN's_distance": 1.6, "against_ZBL": "all stop the atoms closer together"}}, {"energy_eV": 100, "distance_Å": {"r²SCAN": 0.993, "LDA": 0.986, "PBE0": 0.993, "ωB97M-V": 0.994, "Hartree–Fock": 1.002, "MP2": 0.995, "CCSD(T)": 0.997, "ZBL": 1.057, "Kr–C": 1.015, "Molière": 1.088}, "formulas'_errors_in_%_of_r²SCAN's_distance": {"ZBL": 6.4, "Kr–C": 2.2, "Molière": 9.5}, "of_the_methods_but_Hartree–Fock": {"spread_in_%_of_r²SCAN's_distance": 1.1, "against_ZBL": "all stop the atoms closer together"}}, {"energy_eV": 300, "distance_Å": {"r²SCAN": 0.757, "LDA": 0.755, "PBE0": 0.757, "ωB97M-V": 0.757, "Hartree–Fock": 0.758, "MP2": 0.758, "CCSD(T)": 0.758, "ZBL": 0.799, "Kr–C": 0.772, "Molière": 0.839}, "formulas'_errors_in_%_of_r²SCAN's_distance": {"ZBL": 5.5, "Kr–C": 2.0, "Molière": 10.9}, "of_the_methods_but_Hartree–Fock": {"spread_in_%_of_r²SCAN's_distance": 0.5, "against_ZBL": "all stop the atoms closer together"}}, {"energy_eV": 1000, "distance_Å": {"r²SCAN": 0.535, "LDA": 0.534, "PBE0": 0.535, "ωB97M-V": 0.535, "Hartree–Fock": 0.536, "MP2": 0.536, "CCSD(T)": 0.536, "ZBL": 0.56, "Kr–C": 0.544, "Molière": 0.589}, "formulas'_errors_in_%_of_r²SCAN's_distance": {"ZBL": 4.6, "Kr–C": 1.5, "Molière": 9.9}, "of_the_methods_but_Hartree–Fock": {"spread_in_%_of_r²SCAN's_distance": 0.2, "against_ZBL": "all stop the atoms closer together"}}, {"energy_eV": 3000, "distance_Å": {"r²SCAN": 0.3684, "LDA": 0.368, "PBE0": 0.3683, "ωB97M-V": 0.3684, "Hartree–Fock": 0.3685, "ZBL": 0.3838, "Kr–C": 0.374, "Molière": 0.3914}, "formulas'_errors_in_%_of_r²SCAN's_distance": {"ZBL": 4.2, "Kr–C": 1.5, "Molière": 6.2}, "of_the_methods_but_Hartree–Fock": {"spread_in_%_of_r²SCAN's_distance": 0.1, "against_ZBL": "all stop the atoms closer together"}}]}, "momentum_transfer_cross_section": {"about": "The classical scattering integral of 1 − cos θ over the impact area, at that energy in the centre-of-mass frame, by our own quadrature. A calculated curve counts only where it's positive, so the pair's attraction is left out. The nuclear stopping is the energy that the moving atom loses to one at rest, integrated over the impact area, and so is that area times half its loss in a head-on collision. It's for the elements' mean masses, and leaves out electronic stopping.", "values": [{"energy_eV": 100, "area_Å²": {"r²SCAN": 3.59, "LDA": 3.53, "PBE0": 3.59, "ωB97M-V": 3.6, "MP2": 3.6, "CCSD(T)": 3.62, "ZBL": 4.14, "Kr–C": 3.8, "Molière": 4.3}, "formulas'_errors_in_%_of_r²SCAN's_area": {"ZBL": 15.1, "Kr–C": 5.7, "Molière": 19.7}, "nuclear_stopping": {"Na on Ir": {"energy_in_the_laboratory_eV": 112, "eV_Å²": {"r²SCAN": 76.7, "ZBL": 88.3}}, "Ir on Na": {"energy_in_the_laboratory_eV": 936, "eV_Å²": {"r²SCAN": 642.0, "ZBL": 739.0}}}}, {"energy_eV": 300, "area_Å²": {"r²SCAN": 2.19, "LDA": 2.18, "PBE0": 2.19, "ωB97M-V": 2.2, "MP2": 2.2, "CCSD(T)": 2.21, "ZBL": 2.43, "Kr–C": 2.27, "Molière": 2.66}, "formulas'_errors_in_%_of_r²SCAN's_area": {"ZBL": 10.9, "Kr–C": 3.4, "Molière": 21.1}, "nuclear_stopping": {"Na on Ir": {"energy_in_the_laboratory_eV": 336, "eV_Å²": {"r²SCAN": 141.0, "ZBL": 156.0}}, "Ir on Na": {"energy_in_the_laboratory_eV": 2808, "eV_Å²": {"r²SCAN": 1180.0, "ZBL": 1300.0}}}}, {"energy_eV": 1000, "area_Å²": {"r²SCAN": 1.13, "LDA": 1.13, "PBE0": 1.13, "ωB97M-V": 1.13, "MP2": 1.13, "CCSD(T)": 1.13, "ZBL": 1.25, "Kr–C": 1.17, "Molière": 1.39}, "formulas'_errors_in_%_of_r²SCAN's_area": {"ZBL": 10.1, "Kr–C": 3.5, "Molière": 22.7}, "nuclear_stopping": {"Na on Ir": {"energy_in_the_laboratory_eV": 1120, "eV_Å²": {"r²SCAN": 242.0, "ZBL": 266.0}}, "Ir on Na": {"energy_in_the_laboratory_eV": 9361, "eV_Å²": {"r²SCAN": 2020.0, "ZBL": 2230.0}}}}, {"energy_eV": 3000, "area_Å²": {"r²SCAN": 0.567, "LDA": 0.566, "PBE0": 0.567, "ωB97M-V": 0.567, "ZBL": 0.615, "Kr–C": 0.582, "Molière": 0.664}, "formulas'_errors_in_%_of_r²SCAN's_area": {"ZBL": 8.4, "Kr–C": 2.7, "Molière": 17.0}, "nuclear_stopping": {"Na on Ir": {"energy_in_the_laboratory_eV": 3359, "eV_Å²": {"r²SCAN": 363.0, "ZBL": 394.0}}, "Ir on Na": {"energy_in_the_laboratory_eV": 28083, "eV_Å²": {"r²SCAN": 3040.0, "ZBL": 3290.0}}}}]}, "electronic_states": {"about": "In r²SCAN. The screening is the energy as a share of the bare nuclei's repulsion. The spin is the excess of electrons with one spin over those with the other, or 2S. Where S² is well over S(S + 1), the determinant mixes several spin states, and its spin needn't be the true ground state's. Other methods' spins are given where their lowest configuration's differs. A dipole is positive if the second atom's end is. The next configuration's energy is over the lowest's, and is given only where one that was run lies within 1 eV. It has to differ in its numbers of σ, π, δ or φ electrons, or of doubly filled orbitals.", "values": [{"distance_Å": 0.25, "screening": 0.165, "electrons": "32 σ, 36 π, 16 δ, 4 φ", "spin": 0, "S²": 0.0, "highest_filled_level_eV": -7.26, "dipole_D": 2.44, "starts_tried": 4}, {"distance_Å": 0.3, "screening": 0.126, "electrons": "32 σ, 36 π, 16 δ, 4 φ", "spin": 0, "S²": 0.0, "highest_filled_level_eV": -6.89, "dipole_D": 1.45, "starts_tried": 5}, {"distance_Å": 0.35, "screening": 0.0987, "electrons": "32 σ, 36 π, 16 δ, 4 φ", "spin": 0, "S²": 0.0, "highest_filled_level_eV": -6.97, "dipole_D": 1.2, "starts_tried": 5}, {"distance_Å": 0.4, "screening": 0.0786, "electrons": "32 σ, 36 π, 16 δ, 4 φ", "spin": 0, "S²": 0.0, "highest_filled_level_eV": -6.96, "dipole_D": 0.35, "starts_tried": 5}, {"distance_Å": 0.45, "screening": 0.0633, "electrons": "32 σ, 36 π, 16 δ, 4 φ", "spin": 0, "S²": 0.0, "highest_filled_level_eV": -6.76, "dipole_D": -0.85, "starts_tried": 7}, {"distance_Å": 0.5, "screening": 0.0511, "electrons": "32 σ, 36 π, 16 δ, 4 φ", "spin": 0, "S²": 0.0, "highest_filled_level_eV": -6.21, "dipole_D": 0.33, "starts_tried": 8}, {"distance_Å": 0.6, "screening": 0.0336, "electrons": "32 σ, 36 π, 16 δ, 4 φ", "spin": 0, "S²": 0.0, "highest_filled_level_eV": -5.54, "dipole_D": 1.7, "spin_in_other_methods": {"Hartree–Fock": 2}, "next_configuration_eV": 0.53, "starts_tried": 11}, {"distance_Å": 0.7, "screening": 0.0229, "electrons": "32 σ, 36 π, 16 δ, 4 φ", "spin": 0, "S²": 1.98, "highest_filled_level_eV": -4.9, "dipole_D": -1.45, "spin_in_other_methods": {"MP2": 4}, "next_configuration_eV": 0.6, "starts_tried": 19}, {"distance_Å": 0.8, "screening": 0.016, "electrons": "32 σ, 36 π, 16 δ, 4 φ", "spin": 0, "S²": 1.92, "highest_filled_level_eV": -4.74, "dipole_D": -1.07, "spin_in_other_methods": {"MP2": 4}, "next_configuration_eV": 0.7, "starts_tried": 16}, {"distance_Å": 0.9, "screening": 0.0114, "electrons": "32 σ, 36 π, 16 δ, 4 φ", "spin": 0, "S²": 0.69, "highest_filled_level_eV": -3.57, "dipole_D": -3.98, "spin_in_other_methods": {"Hartree–Fock": 2, "MP2": 2, "CCSD(T)": 2}, "next_configuration_eV": 0.16, "starts_tried": 14}, {"distance_Å": 1.0, "screening": 0.00794, "electrons": "32 σ, 36 π, 16 δ, 4 φ", "spin": 0, "S²": 0.0, "highest_filled_level_eV": -2.85, "dipole_D": -5.03, "starts_tried": 10}, {"distance_Å": 1.1, "screening": 0.00546, "electrons": "32 σ, 36 π, 16 δ, 4 φ", "spin": 0, "S²": 0.0, "highest_filled_level_eV": -3.61, "dipole_D": -4.22, "starts_tried": 14}, {"distance_Å": 1.2, "screening": 0.00372, "electrons": "32 σ, 36 π, 16 δ, 4 φ", "spin": 0, "S²": 0.0, "highest_filled_level_eV": -4.27, "dipole_D": -3.78, "starts_tried": 14}, {"distance_Å": 1.3, "screening": 0.00253, "electrons": "32 σ, 36 π, 16 δ, 4 φ", "spin": 0, "S²": 0.0, "highest_filled_level_eV": -4.17, "dipole_D": -3.59, "starts_tried": 15}, {"distance_Å": 1.4, "screening": 0.00174, "electrons": "32 σ, 36 π, 16 δ, 4 φ", "spin": 0, "S²": 0.0, "highest_filled_level_eV": -3.96, "dipole_D": -3.58, "starts_tried": 15}, {"distance_Å": 1.5, "screening": 0.00122, "electrons": "32 σ, 36 π, 16 δ, 4 φ", "spin": 0, "S²": 0.0, "highest_filled_level_eV": -3.82, "dipole_D": -3.68, "spin_in_other_methods": {"Hartree–Fock": 2}, "next_configuration_eV": 0.37, "starts_tried": 15}, {"distance_Å": 1.6, "screening": 0.000818, "electrons": "33 σ, 36 π, 15 δ, 4 φ", "spin": 2, "S²": 2.02, "highest_filled_level_eV": -4.39, "dipole_D": -4.88, "next_configuration_eV": 0.46, "starts_tried": 16}, {"distance_Å": 1.8, "screening": 0.000266, "electrons": "33 σ, 36 π, 15 δ, 4 φ", "spin": 2, "S²": 2.02, "highest_filled_level_eV": -4.55, "dipole_D": -4.84, "next_configuration_eV": 0.82, "starts_tried": 15}, {"distance_Å": 2.0, "screening": -5.62e-05, "electrons": "33 σ, 36 π, 15 δ, 4 φ", "spin": 2, "S²": 2.02, "highest_filled_level_eV": -4.27, "dipole_D": -5.09, "next_configuration_eV": 0.44, "starts_tried": 16}, {"distance_Å": 2.2, "screening": -0.000259, "electrons": "33 σ, 36 π, 15 δ, 4 φ", "spin": 2, "S²": 2.02, "highest_filled_level_eV": -3.96, "dipole_D": -5.5, "next_configuration_eV": 0.23, "starts_tried": 20}]}, "convergence_with_the_basis": [{"distance_Å": 0.35, "r²SCAN_eV": {"double_zeta": 3471.3, "triple_zeta": 3440.1, "quadruple_zeta": 3436.3}, "triple_over_quadruple_in_%": 0.1}, {"distance_Å": 0.8, "r²SCAN_eV": {"double_zeta": 247.6, "triple_zeta": 244.1, "quadruple_zeta": 243.5}, "triple_over_quadruple_in_%": 0.3}, {"distance_Å": 1.3, "r²SCAN_eV": {"double_zeta": 24.22, "triple_zeta": 23.77, "quadruple_zeta": 23.71}, "triple_over_quadruple_in_%": 0.2}, {"distance_Å": 1.8, "r²SCAN_eV": {"double_zeta": 1.852, "triple_zeta": 1.8, "quadruple_zeta": 1.79}, "triple_over_quadruple_in_%": 0.6}], "against_VASP": {"about": "How close VASP's PAW files can come. These are other runs than those above: r²SCAN without spin and with Fermi smearing of 0.3 eV, for the pair and its atoms, so that both codes treat spin and occupations alike. The values are free energies. VASP had its PBE-made files, a cubic box of 11 Å and the stated cutoff. Its error is against PySCF with all electrons, and includes those of its frozen cores, its overlapping spheres, its cutoff and its box, and that of PySCF's basis. The box's reached 3.5% in tests with Cs, at 3 eV. VASP's error is given as a percentage only where the all-electron repulsion is over 3 eV. A null is a run that didn't converge or finish, as VASP's may not where its spheres overlap far.", "values": [{"distance_Å": 0.9, "all_electrons_eV": 153.0, "VASP_eV": {"Na and Ir at 400 eV": 1.716, "Na_pv and Ir at 400 eV": 78.22, "Na_sv_GW and Ir_sv_GW at 900 eV": 199.7}, "error_in_%": {"Na and Ir at 400 eV": -98.9, "Na_pv and Ir at 400 eV": -48.9, "Na_sv_GW and Ir_sv_GW at 900 eV": 30.5}}, {"distance_Å": 1.0, "all_electrons_eV": 96.08, "VASP_eV": {"Na and Ir at 400 eV": 2.228, "Na_pv and Ir at 400 eV": 47.9, "Na_sv_GW and Ir_sv_GW at 900 eV": 117.9}, "error_in_%": {"Na and Ir at 400 eV": -97.7, "Na_pv and Ir at 400 eV": -50.1, "Na_sv_GW and Ir_sv_GW at 900 eV": 22.7}}, {"distance_Å": 1.1, "all_electrons_eV": 59.95, "VASP_eV": {"Na and Ir at 400 eV": 3.626, "Na_pv and Ir at 400 eV": 30.21, "Na_sv_GW and Ir_sv_GW at 900 eV": 69.16}, "error_in_%": {"Na and Ir at 400 eV": -94.0, "Na_pv and Ir at 400 eV": -49.6, "Na_sv_GW and Ir_sv_GW at 900 eV": 15.4}}, {"distance_Å": 1.2, "all_electrons_eV": 37.24, "VASP_eV": {"Na and Ir at 400 eV": 4.769, "Na_pv and Ir at 400 eV": 19.8, "Na_sv_GW and Ir_sv_GW at 900 eV": 40.76}, "error_in_%": {"Na and Ir at 400 eV": -87.2, "Na_pv and Ir at 400 eV": -46.8, "Na_sv_GW and Ir_sv_GW at 900 eV": 9.5}}, {"distance_Å": 1.3, "all_electrons_eV": 23.16, "VASP_eV": {"Na and Ir at 400 eV": 5.144, "Na_pv and Ir at 400 eV": 13.51, "Na_sv_GW and Ir_sv_GW at 900 eV": 24.46}, "error_in_%": {"Na and Ir at 400 eV": -77.8, "Na_pv and Ir at 400 eV": -41.6, "Na_sv_GW and Ir_sv_GW at 900 eV": 5.6}}, {"distance_Å": 1.4, "all_electrons_eV": 14.5, "VASP_eV": {"Na and Ir at 400 eV": 4.814, "Na_pv and Ir at 400 eV": 9.502, "Na_sv_GW and Ir_sv_GW at 900 eV": 15.15}, "error_in_%": {"Na and Ir at 400 eV": -66.8, "Na_pv and Ir at 400 eV": -34.5, "Na_sv_GW and Ir_sv_GW at 900 eV": 4.5}}, {"distance_Å": 1.5, "all_electrons_eV": 9.136, "VASP_eV": {"Na and Ir at 400 eV": 4.044, "Na_pv and Ir at 400 eV": 6.718, "Na_sv_GW and Ir_sv_GW at 900 eV": 9.655}, "error_in_%": {"Na and Ir at 400 eV": -55.7, "Na_pv and Ir at 400 eV": -26.5, "Na_sv_GW and Ir_sv_GW at 900 eV": 5.7}}, {"distance_Å": 1.6, "all_electrons_eV": 5.699, "VASP_eV": {"Na and Ir at 400 eV": 3.062, "Na_pv and Ir at 400 eV": 4.619, "Na_sv_GW and Ir_sv_GW at 900 eV": 6.165}, "error_in_%": {"Na and Ir at 400 eV": -46.3, "Na_pv and Ir at 400 eV": -19.0, "Na_sv_GW and Ir_sv_GW at 900 eV": 8.2}}, {"distance_Å": 1.8, "all_electrons_eV": 1.72, "VASP_eV": {"Na and Ir at 400 eV": 1.032, "Na_pv and Ir at 400 eV": 1.552, "Na_sv_GW and Ir_sv_GW at 900 eV": 1.994}}, {"distance_Å": 2.0, "all_electrons_eV": -0.426, "VASP_eV": {"Na and Ir at 400 eV": -0.612, "Na_pv and Ir at 400 eV": -0.443, "Na_sv_GW and Ir_sv_GW at 900 eV": -0.272}}, {"distance_Å": 2.2, "all_electrons_eV": -1.592, "VASP_eV": {"Na and Ir at 400 eV": -1.646, "Na_pv and Ir at 400 eV": -1.591, "Na_sv_GW and Ir_sv_GW at 900 eV": -1.494}}]}, "run_times": ["a free atom's levels in PySCF, in r²SCAN and then Hartree–Fock, to choose its frozen core, 2 runs (1 atoms): 3 to 10 s each on 16 vCPUs (AMD EPYC).", "all-electron runs of a free atom in PySCF: a search of its configurations in r²SCAN, and then LDA, PBE0, ωB97M-V, Hartree–Fock, MP2 and CCSD(T), 2 runs (1 atoms): 10 to 340 s each on 16 vCPUs (AMD EPYC, Intel Xeon).", "all-electron runs of the pair at each distance in PySCF: a search of its configurations in r²SCAN, and then LDA, PBE0, ωB97M-V, Hartree–Fock, MP2 and CCSD(T) (2 atoms): 2,877 s on 32 vCPUs (Intel Xeon).", "a search of the pair's configurations, in all-electron Hartree–Fock in PySCF (2 atoms): 3,784 s on 16 vCPUs (AMD EPYC).", "all-electron runs of a free atom in PySCF, from each high-spin filling of its s and d orbitals: r²SCAN, LDA, PBE0, ωB97M-V, Hartree–Fock, MP2 and CCSD(T) (1 atoms): 779 s on 16 vCPUs (AMD EPYC).", "all-electron r²SCAN single points without spin in PySCF, of the pair and its atoms (2 atoms): 291 s on 16 vCPUs (AMD EPYC)."]}